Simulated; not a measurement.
{"step": "ZrF4* → ZrF3* + F*", "face": "ZrSi₂(021)", "about": "Part of a network of reactions for the thermal atomic layer deposition of ZrSi2 on itself. The slab was cut from the crystal at rev-vdW-DF2's lattice (a = 3.698, b = 14.789, c = 3.674 Å), and is 8.9 Å thick, with its lowest 56% of atoms held and Si outermost. In rev-vdW-DF2 it had the lowest surface energy, by only 2.8%, of 36 endings of 9 low-index faces that aren't polar, each in its smallest cell, at chemical potentials midway between those of the film's equilibria with its two neighbouring solids. In rev-vdW-DF2's tests of this slab with Cl, CO and an adatom, a finer k-mesh than the energies' moved an energy of adsorption by up to 0.02 eV (1.3%), a wider cell (where the site was the same) by 0.03 eV (2.3%), and more held layers by 0.10 eV (7.1%), where the percentages are of those energies' mean size. By rev-vdW-DF2's static energies this ending would take up more Si even at the film's Si-poor limit, so a lone fragment here binds to a face that would probably be partly covered.", "method": "Plane-wave PAW DFT in our DFT code. rev-vdW-DF2 made the structures and vibrations, from starts that learned potentials proposed, and r²SCAN+rVV10, optB88-vdW and RPBE are single points on those structures. optB88-vdW is close kin to rev-vdW-DF2, so their agreement shows little, and RPBE has no dispersion, so it binds large fragments too weakly. A star marks what is adsorbed. Each fragment is alone in its cell on a clean face, where a film that grows is crowded and rough. Energies are electronic, with no zero-point energy unless they say so. The slab is Zr18Si36, with its lowest 30 atoms held, in a cell of 0.92 nm² by 25 Å, with a dipole correction. Its k-mesh is 2×2 shifted for structures and 3×3 for energies, which are extrapolated from a Gaussian smearing of 0.2 eV. Each energy had a search for lower electronic states. rev-vdW-DF2's also tested for a magnet, and the other methods have spin only where it found one. Wavenumbers are with the slab held still, so by the reduced mass the stretch of a bond to one of its atoms is too low, by up to about half where that atom is much the lighter. Reactants and products are each at their lowest found, and apart, from runs that aren't among those timed here. For a metal complex that any cycle doses, a whole silane, H2, O2, O3 and N2O, that is only among the forms in which it lands from the gas. Free molecules and solids were relaxed in rev-vdW-DF2 too, in cells and meshes of their own, and each method has one cutoff for them and the slab. Atoms count as bonded within 1.22 times the sum of their covalent radii plus 0.1 Å, and hollows of different stacking aren't told apart.", "search": "The learned potential PET-MAD began 18 scans and 40 guesses with the bonds half made, and refined the lowest, which it also tried at 24 other places. Another learned potential climbed from 32 copies of the lowest tops. DFT tried 3 of the lowest paths, and a lower one may exist. Moves between sites and conformers are taken to be faster than the step. One calculator jumped between all these structures, which is the likely cause of any warning on its trajectory's energy.", "known_errors": ["Against 15 barriers of small molecules on Ru, Rh, Ir and NiAl, derived from measurements (three are those of functionals that match molecular beams, one of them RPBE), the mean absolute error was 0.41 eV (46% of the mean size) in rev-vdW-DF2, 0.50 (55%) in r²SCAN+rVV10, 0.35 (39%) in optB88-vdW and 0.16 (18%) in RPBE. On average rev-vdW-DF2 put the 7 from the gas 0.56 eV (77%) too low, the 5 splittings on the surface 0.29 eV (31%) too low and the 3 recombinations 0.28 eV (22%) too high. In rev-vdW-DF2, 29 differences between them of over 0.2 eV (0.87 on average) were 58% off, and 86% had the right sign. So rev-vdW-DF2 missed our pass mark (0.2 eV and 25%, with differences under 50% off and 85% right in sign). RPBE met it. Trends between faces are barely tested. No measured case had a halogen, a precursor or a large ligand, or was on Mo or a silicide.", "In all 26 whole reactions that were checked against tabulated enthalpies (of metal halides, carbonyls and RuO₄), all four methods put the way from the gaseous precursor to the film too far uphill, by a mean 1.6 to 1.9 eV a molecule (47% to 57% of the mean size). Their spread doesn't show this error, and how it's shared among the steps is unknown.", "A random 162 steps were searched again on PET-MAD alone, about three times as hard and from another seed. In rev-vdW-DF2 its top was over 0.1 eV lower (about 14% of a typical barrier) in 24, and that much higher in 11. Only 10 of the lower ones were converged saddles that lead to the products, and those were at most 0.5 eV lower.", "As a test of the program alone, VASP made r²SCAN+rVV10 single points on the same structures for 1099 steps of smaller fragments without spin. Its barriers differed from our DFT code's by a mean 0.004 eV (0.6% of their mean size), and by at most 0.03."], "outcome": "On the lowest proposed path DFT couldn't converge this step's saddle, so the barrier is only an estimate, which may be too high or too low. The top is no stationary point: DFT relaxed it with its reacting coordinates held where PET-MAD's path was highest, and with springs on any other bond within the adsorbate that was about to part. ", "reaction_energy_eV": {"rev-vdW-DF2": -0.19, "r²SCAN+rVV10": -0.24, "optB88-vdW": -0.13, "RPBE": -0.32, "range": "0.19 eV, 86% of their mean size (0.11 eV without RPBE)", "signs": "agree"}, "in_rev-vdW-DF2": {"apart": {"ZrF4*": "Zr to 3 Si and 3 Zr; F to 1 Zr (×3)", "ZrF3*": "Zr to 3 Si and 3 Zr; F to 1 Zr (×2)", "F*": "F to 1 Si and 1 Zr"}, "at_the_top": {"bonds_to_the_slab_Å": {"Zr1–Si(s)": [2.69], "F5–Si(s)": [1.74], "F5–Zr(s)": [2.44]}, "own_bonds_Å": {"Zr1–F2": 1.91, "Zr1–F3": 1.9, "Zr1–F4": 1.92}, "bader_charge_e": -0.53, "bader_charges_e": {"Zr1": 2.38, "F2": -0.68, "F3": -0.67, "F4": -0.69, "F5": -0.87}, "work_function_eV": {"clean": 4.95, "with_it": 5.09}, "d_band_centre_of_the_bonded_atoms_when_clean_eV": 1.3, "largest_move_of_a_slab_atom_Å": 0.3, "wavenumbers_cm-1": "9i 20 44 82 87 91 130 162 165 172 198 456 617 638 650", "structure_Å": "Zr1 0.00 0.00 2.03; F2 -1.67 0.69 2.63; F3 1.39 0.88 2.97; F4 0.18 -1.89 2.31; F5 -2.37 -1.70 0.68; Si(s) 0.47 0.68 -0.53; Zr(s) -3.83 -0.86 -1.08; Si(s) -1.51 -2.42 -0.65"}}, "notes": ["In RPBE the reactant lies above the free molecule at this structure, so that method's rates here mean little.", "In RPBE the top lies below the reactants or the products, so the barrier is only the rise to the higher of those."], "run_times": ["a search for a fragment's poses with the learned potential PET-MAD (59 atoms): 608 s on 16 vCPUs (Intel Xeon).", "a search for a step's saddles with the learned potential PET-MAD (59 atoms): 739 s on 16 vCPUs (AMD EPYC).", "rev-vdW-DF2 search for a saddle and its ends in our DFT code, with the learned potential PET-MAD choosing the steps (59 atoms): 839 s on 16 vCPUs (AMD EPYC).", "rev-vdW-DF2 relaxation of a slab in our DFT code (54 atoms): 18 s on 16 vCPUs (AMD EPYC).", "rev-vdW-DF2 single point on a slab in our DFT code, with a search for lower electronic states, 3 runs (54 to 59 atoms): 11 to 243 s each on 16 vCPUs (AMD EPYC, Intel Xeon).", "r²SCAN+rVV10 single point on a slab in our DFT code, with a search for lower electronic states, 2 runs (54 to 59 atoms): 80 to 105 s each on 16 vCPUs (Intel Xeon).", "optB88-vdW single point on a slab in our DFT code, with a search for lower electronic states, 2 runs (54 to 59 atoms): 48 to 50 s each on 16 vCPUs (Intel Xeon).", "RPBE single point on a slab in our DFT code, with a search for lower electronic states, 2 runs (54 to 59 atoms): 16 to 27 s each on 16 vCPUs (AMD EPYC).", "searches for saddles and their ends with a learned potential, and not DFT (59 atoms): 15 s on one shared H100.", "rev-vdW-DF2 force constants of an adsorbate by finite differences in our DFT code (59 atoms): 202 s on 16 vCPUs (AMD EPYC)."]}